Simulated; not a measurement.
{"formula": "Ca2Au9Zn2Sn", "space_group": "C222", "property": "relaxed structure and formation energy", "method": {"name": "r²SCAN", "program": "dft", "known_error": "On alloys and other crystals with few anions or none in our tests, it missed measured formation enthalpies by 0.05 eV per atom and volumes by 1.5% on average. Its competing phases and elements may have used any of our builds. Put on one zero, their energies agreed within 0.13 meV per atom in nine of ten, but about one magnetic run in fifty ended in another state."}, "notes": ["A learned potential took the relaxation's first steps, and DFT finished it. No distortion of lower symmetry was looked for, except any that an order of spins or orbitals brings, so the crystal may be unstable against one.", "The values with spin–orbit coupling rest on a further run, with no atom moved. All the others leave it out.", "The hull is built from a list of measured and predicted phases of these elements, in the same method. Most of those were relaxed by a learned potential and then loosely by DFT, which in a few left the potential's cell as it was.", "In our tests the cohesive energies of 22 transition metals missed by 0.4 eV per atom on average, and a compound carries its elements' errors in proportion.", "The states at the Fermi level are averaged over about 0.1 eV.", "A label such as Au1 counts that element's sites, in the structure's order.", "The formation energy is relative to fcc Ca, fcc Au, hcp Zn and grey Sn.", "Our list of phases has no other structure of this formula, so none was compared.", "r²SCAN puts grey tin, the reference for Sn, about 0.1 eV per atom too far below white tin, the metal (against the real difference in Mehl et al., arXiv:2010.07168). So a metal's formation energy can be about 0.1 eV too high for each Sn atom, as our fit to measured intermetallics also finds, with a wide scatter. That changes its energy above the hull only where elemental Sn is a competing phase."], "structure": {"cell": {"a": 5.371, "b": 10.027, "c": 10.016}, "sites": [["Ca", "4k", 0.25, 0.25, 0.243], ["Au", "2a", 0, 0, 0], ["Au", "4k", 0.25, 0.25, 0.5478], ["Au", "4k", 0.25, 0.25, 0.9443], ["Au", "8l", 0.2492, 0.0519, 0.7499], ["Zn", "2b", 0, 0.5, 0], ["Zn", "2d", 0, 0, 0.5], ["Sn", "2c", 0.5, 0, 0.5]], "relaxed_in": "r²SCAN", "before_relaxation": {"source": "a calculated one, made by putting other elements into a structure from the Materials Project or the Crystallography Open Database and relaxing it with the learned potential PET-OMat", "space_group": "C222", "cell": {"a": 5.42, "b": 10.159, "c": 10.108}, "sites": [["Ca", "4k", 0.25, 0.25, 0.2421], ["Au", "2a", 0, 0, 0], ["Au", "4k", 0.25, 0.25, 0.5493], ["Au", "4k", 0.25, 0.25, 0.9444], ["Au", "8l", 0.2494, 0.0519, 0.7508], ["Zn", "2b", 0, 0.5, 0], ["Zn", "2d", 0, 0, 0.5], ["Sn", "2c", 0.5, 0, 0.5]]}}, "values": {"formation_energy_eV_per_atom": -0.431, "energy_above_hull_meV_per_atom": 33, "cohesive_energy_eV_per_atom": 3.37, "band_gap_eV": 0.0, "states_at_fermi_level_per_eV_per_atom": 0.38, "unenhanced_sommerfeld_coefficient_mJ_per_K2_per_mol_of_atoms": 0.89, "density_g_per_cm3": 12.94, "volume_Å3_per_atom": 19.27, "magnetic_order": "none", "formation_energy_with_spin_orbit_eV_per_atom": -0.435, "band_gap_with_spin_orbit_eV": 0.0, "states_at_fermi_level_with_spin_orbit_per_eV_per_atom": 0.39, "dimensions_of_bonding": 3, "is_polar": false, "nearest_neighbours_Å": {"Au–Zn": 2.69, "Zn–Sn": 2.69, "Au–Au": 2.78, "Ca–Au": 2.99}, "neighbours": {"Ca": "12 Au at 2.99 to 3.41 Å", "Au1": "2 Zn at 2.69 Å and 8 Au (4 at 2.89 and 4 at 2.90 Å)", "Au2": "4 Au (2 at 2.84 and 2 at 2.85 Å), 2 Zn at 2.88 Å, 2 Sn at 2.88 Å and 3 Ca (1 at 3.05 and 2 at 3.41 Å)", "Au3": "6 Au (2 at 2.78, 2 at 2.90 and 2 at 2.91 Å), 2 Zn at 2.90 Å and 3 Ca (1 at 2.99 and 2 at 3.28 Å)", "Au4": "5 Au at 2.78 to 2.89 Å, 2 Zn at 2.89 Å, 1 Sn at 2.89 Å and 3 Ca (1 at 3.03 and 2 at 3.34 Å)", "Zn1": "10 Au (2 at 2.69, 4 at 2.89 and 4 at 2.90 Å)", "Zn2": "2 Sn at 2.69 Å and 8 Au (4 at 2.88 and 4 at 2.89 Å)", "Sn": "2 Zn at 2.69 Å and 8 Au (4 at 2.88 and 4 at 2.89 Å)"}, "shortest_distances_of_other_pairs_Å": {"Ca–Zn": 3.74, "Ca–Sn": 3.84}, "lowest_mixture_of_other_formulas": [{"formula": "Ca2Au9Zn3", "space_group": "C2/c", "share_of_atoms": 0.667, "formation_energy_eV_per_atom": -0.488, "structure_is_from": "Alexandria"}, {"formula": "Ca2Au7", "space_group": "Cmcm", "share_of_atoms": 0.153, "formation_energy_eV_per_atom": -0.571, "structure_is_by_analogy": true}, {"formula": "AuSn", "space_group": "P6_3/mmc", "share_of_atoms": 0.122, "formation_energy_eV_per_atom": -0.13, "structure_is_from": "the Materials Project"}, {"formula": "Ca4Au10Sn3", "space_group": "Cmce", "share_of_atoms": 0.058, "formation_energy_eV_per_atom": -0.61, "structure_is_by_analogy": true}], "energy_above_that_mixture_meV_per_atom": 33}, "notes_on_the_results": {"notes": ["No lower state came from starting with parallel spins."]}, "run_times": {"relaxation_and_ground_state": ["The learned potential PET-MAD, first guess at the structure, which DFT may not use (14 atoms): 10 s on 4 vCPUs (Intel Xeon).", "r²SCAN single point, 2 runs (14 atoms): 61 s (144 k-points, light settings) and 62 s (48 k-points, spin-polarised) on 4 vCPUs (Intel Xeon).", "r²SCAN single point, 3 runs (14 atoms): from 10 s (144 k-points, spin-polarised, light settings) to 18 s (320 k-points) on 16 vCPUs (AMD EPYC), summing to 40 s.", "r²SCAN relaxation, 2 runs (14 atoms, 4 steps): 15 s (144 k-points) and 25 s (320 k-points) on 16 vCPUs (AMD EPYC).", "r²SCAN single point with band energies (14 atoms, 180 k-points, bands at 160 k-points): 31 s on 16 vCPUs (AMD EPYC).", "r²SCAN single point with density of states (14 atoms, 81 k-points, 648-point k-mesh for the density of states): 22 s on 16 vCPUs (AMD EPYC).", "r²SCAN+SOC single point with density of states (14 atoms, 81 k-points, 648-point k-mesh for the density of states): 98 s on 16 vCPUs (AMD EPYC).", "Together these used 70 vCPU-minutes."]}}